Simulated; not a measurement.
{"formula": "Pb3Bi(PO4)3", "space_group": "Cc", "property": "an insulator's quasiparticle gap, with spin–orbit coupling", "method": {"name": "G₀W₀ with spin–orbit coupling, starting from the crystal as relaxed in r²SCAN", "program": "dft", "run_in": "G₀W₀ with spin–orbit coupling", "as_run": ["G₀W₀ from r²SCAN, by the DFT code, on the structure that r²SCAN relaxed in the DFT code, with the screening's full dependence on frequency and without phonons. Each band edge is then moved as spin–orbit coupling moves it in r²SCAN."], "by_quantity": ["band gap, least direct gap: G₀W₀ from r²SCAN, plus r²SCAN's shift by spin–orbit coupling"], "in_general": "One step of many-body perturbation theory corrects the band edges, usually r²SCAN's. With elements beyond Ni, each then moves as spin–orbit coupling moves it in r²SCAN. Excitons and phonons are left out. On 23 heavy-atom crystals it missed measured gaps by 0.2 eV on average and 0.9 at worst, mostly too wide. Beyond those, CsF's was 0.8 too narrow. Copper's filled d levels make gaps about 1 eV too narrow, probably partly because our basis is incomplete. The DFT code calculates the quasiparticle levels, and r²SCAN's with and without the coupling. Our own scripts extrapolate the first in plane waves and k-points, interpolate them onto the crystal's denser bands, and add the coupling's effect.", "caveats": ["No parameter was fitted to measurement, but r²SCAN is G₀W₀'s usual start here because it came nearest to measured gaps in tests, which may have included this crystal.", "The real crystal is cubic, with Pb and Bi mixed on one site. This is an ordered model of it."]}, "notes": ["G₀W₀ from r²SCAN, by the DFT code, on the structure that r²SCAN relaxed in the DFT code, with the screening's full dependence on frequency and without phonons. Each band edge is then moved as spin–orbit coupling moves it in r²SCAN."], "caution": "Some of these results are doubtful; see the notes after them.", "values": {"band_gap_by_G₀W₀_plus_r²SCAN's_shift_by_spin–orbit_coupling_in_eV": 5.14, "least_direct_gap_by_G₀W₀_plus_r²SCAN's_shift_by_spin–orbit_coupling_in_eV": 5.21, "excess_of_the_least_direct_gap_over_the_band_gap_by_G₀W₀_plus_r²SCAN's_shift_by_spin–orbit_coupling_in_eV": 0.07}, "structure": {"cell": {"a": 10.427, "b": 14.722, "c": 9.016, "beta": 125.27}, "sites": [["Pb", "4a", 0, 0.0046, 0], ["Pb", "4a", 0.0809, 0.4289, 0.8598], ["Pb", "4a", 0.108, 0.2524, 0.2051], ["Bi", "4a", 0.3319, 0.168, 0.8545], ["P", "4a", 0.2502, 0.3702, 0.6072], ["P", "4a", 0.3135, 0.0618, 0.4823], ["P", "4a", 0.4455, 0.31, 0.2252], ["O", "4a", 0.0451, 0.1255, 0.6933], ["O", "4a", 0.079, 0.3448, 0.4468], ["O", "4a", 0.1569, 0.0768, 0.2985], ["O", "4a", 0.2546, 0.4041, 0.7708], ["O", "4a", 0.2697, 0.3339, 0.0995], ["O", "4a", 0.2885, 0.073, 0.6358], ["O", "4a", 0.305, 0.4453, 0.5376], ["O", "4a", 0.3518, 0.2837, 0.6595], ["O", "4a", 0.3727, 0.0374, -0.0003], ["O", "4a", 0.44, 0.127, 0.5103], ["O", "4a", 0.4686, 0.2116, 0.1837], ["O", "4a", 0.501, 0.3197, 0.4239]], "relaxed_in": "r²SCAN", "starting_structure": "a calculated one from the Materials Project"}, "notes_on_the_results": {"notes": ["Band gap in G₀W₀, with spin–orbit coupling: 5.14 eV, indirect, from the zone-boundary point k = (1, 0, −0.5) to the zone-boundary point k = (0, 1, 0). The least direct gap is 5.21 eV, at a point near k = (0.92, 0, −0.53). Here k is in the reciprocal axes of the conventional cell. Without the coupling the band gap is 6.02 eV. The steps and the error that follow are of that gap.", "In r²SCAN, G₀W₀'s two edge states lie 4.29 eV apart. With bare exact exchange in place of r²SCAN's exchange and correlation they would lie 12.2 eV apart, so screening takes back 6.2 eV. The quasiparticles' weights Z are 0.79 at the top and 0.84 at the bottom.", "Convergence: 8 k-points, with the screening and the empty bands cut off at 100 eV, give an unconverged 5.62 eV. Extrapolating the mesh, from 4 and 8 points, changes that by −0.03 eV. Extrapolating the basis, by runs with harder PAW files and cutoffs of up to 260 eV on a coarser mesh, and by a remainder that is fitted to higher cutoffs in small cells, changes it by +0.43 eV. An edge lies between the mesh's points, where the correction is interpolated. The numerical error is about ±0.09 eV, mostly from the basis."], "on_the_method": {"caveats": ["An edge lies between the mesh's points, where the correction is interpolated. The numerical error is about ±0.09 eV, mostly from the basis."], "uncertainty_of_the_calculation": {"band gap": "0.09 eV"}}}, "run_times": {"this_calculation": ["G₀W₀@r²SCAN quasiparticle energies with their ground state, 3 runs (38 atoms): from 40 s (1 k-point, 2,895 bands, 165 eV screening cutoff) to 86 s (2×2×2 k-mesh, 1,427 bands, 100 eV screening cutoff) on 16 vCPUs, summing to 3.0 min.", "G₀W₀@r²SCAN quasiparticle energies with their ground state, 2 runs (38 atoms, 1 k-point): 17 s (1,427 bands, 100 eV screening cutoff) and 35 s (1,556 bands, 105 eV screening cutoff) on 4 vCPUs (AMD EPYC).", "G₀W₀@r²SCAN quasiparticle energies with their ground state (38 atoms, 1 k-point, 5,555 bands, 260 eV screening cutoff): 2.2 min on 60 vCPUs (AMD EPYC).", "r²SCAN single point with band energies, 2 runs (38 atoms, 3×3×3 k-mesh): 37 s (bands at 1 k-point) and 40 s (bands at 3 k-points) on 16 vCPUs (AMD EPYC).", "r²SCAN+SOC single point with band energies (38 atoms, 3×3×3 k-mesh, with a search for the band edges over many further k-points): 2.8 min on 16 vCPUs (AMD EPYC).", "Together these used 4.2 vCPU-hours."]}}